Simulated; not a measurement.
{"formula": "LaRh2AsP", "space_group": "P4/nmm", "property": "electric field gradients and quadrupole couplings", "method": {"name": "r²SCAN", "program": "dft", "known_error": "In our tests on 74 crystals, 83 quadrupole couplings of various elements lay typically 10% from the measured ones, and within 25% four times in five, though small ones can be far off."}, "notes": ["The gradients are for atoms at rest. Vzz is the tensor's principal value of largest size. A coupling is the size of eQVzz/h, for the isotope's tabulated quadrupole moment Q (Stone, IAEA, INDC(NDS)-0833, 2021). A site's number counts its element's sites in the structure's order."], "caution": "Some of these results are doubtful; see the notes after them.", "structure": {"origin_choice": 2, "cell": {"a": 4.269, "c": 9.772}, "sites": [["La", "2c", 0.25, 0.25, 0.2631], ["Rh", "2a", 0.75, 0.25, 0], ["Rh", "2c", 0.25, 0.25, 0.6015], ["As", "2c", 0.25, 0.25, 0.8597], ["P", "2b", 0.75, 0.25, 0.5]], "relaxed_in": "r²SCAN", "starting_structure": "a calculated one from the Open Quantum Materials Database"}, "values": {"sites": {"La": {"Vzz_1e21_V_per_m2": -3.36, "asymmetry": 0.0, "isotope": "139La", "quadrupole_coupling_size_MHz": 16.7, "highest_NQR_line_MHz": 3.59}, "Rh1": {"Vzz_1e21_V_per_m2": -4.06, "asymmetry": 0.0}, "Rh2": {"Vzz_1e21_V_per_m2": -1.58, "asymmetry": 0.0}, "As": {"Vzz_1e21_V_per_m2": -0.47, "asymmetry": 0.0, "Vzz_axis": "along c (towards a neighbouring Rh)", "isotope": "75As", "quadrupole_coupling_size_MHz": 3.52, "highest_NQR_line_MHz": 1.76}, "P": {"Vzz_1e21_V_per_m2": -3.35, "asymmetry": 0.0}}}, "ground_state": {"method": "r²SCAN", "program": "dft", "energy_above_hull_meV_per_atom": 66, "magnetic_order": "none"}, "notes_on_the_results": {"notes": ["By Löwdin's projections, As's p orbital along the axis of Vzz holds 1.19 electrons, and the two across it 1.19 each on average. These counts move charge from anions to cations, so they compare only between sites with like neighbours, and to about 0.03 electron. In our tests an imbalance of under 0.2 electron followed the gradient poorly.", "At La, Rh1, Rh2 and P, a coarser mesh of k-points may change the gradient by up to a quarter, or by 0.04 × 10²¹ V/m² where it is small."]}, "run_times": {"this_property": ["r²SCAN single point with electric field gradients (10 atoms, 2,250 k-points): 11 s on 16 vCPUs (AMD EPYC).", "r²SCAN single point with electric field gradients (10 atoms, 1,024 k-points): 35 s on 4 vCPUs (AMD EPYC).", "r²SCAN single point (10 atoms, 486 k-points): 22 s on 4 vCPUs (AMD EPYC).", "Together these used 6.7 vCPU-minutes."]}}